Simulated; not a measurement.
{"formula": "PaOTeI", "space_group": "R3m", "property": "refractive index and optical absorption", "method": {"name": "r²SCAN with spin–orbit coupling, by independent particles, with the shift that would give HSE06's gap without the coupling, and without excitons, local fields or phonons", "program": "dft", "known_error": "In our tests it missed 15 measured gaps of compounds of Tl, Pb or Bi by 0.4 eV on average, mostly too low, and eight refractive indices were 4% too high."}, "notes": ["Each transition is smeared by 0.1 eV, which limits how well an onset is placed.", "The remaining notes are on the crystal's structure and ground state.", "Few compounds of Pa have been made, so a missing competing phase is likelier than usual.", "The ground state's two gaps alone don't show whether spin–orbit coupling has inverted the bands.", "Where empty 5f levels set the gap, that in r²SCAN+rVV10 can be far narrower than a hybrid functional's, and we haven't tested it against measurement.", "With spin–orbit coupling a gap in r²SCAN+rVV10 is usually too narrow, unless the bands are inverted, so it needn't be nearer the real one than the gap without."], "values": {"refractive_index_at_long_wavelengths": 3.62, "electronic_permittivity": 13.1, "refractive_index_at_589_nm": 3.09, "refractive_index_at_589_nm_by_polarisation": {"across c": 2.96, "along c": 3.36}, "birefringence_at_long_wavelengths": 0.258, "birefringence_at_589_nm": 0.408, "abbe_number": null, "onset_of_direct_absorption_at_1_per_μm_eV": 0.62, "onset_above_band_gap_eV": 0.03, "onset_of_direct_absorption_at_10_per_μm_eV": 1.03, "direct_absorption_at_589_nm_per_μm": 25, "efficiency_of_an_ideal_solar_cell_0.5_μm_thick_by_direct_absorption_percent": 17.9}, "structure": {"cell": {"a": 3.914, "c": 23.597}, "sites": [["Pa", "3a", 0, 0, 0], ["O", "3a", 0, 0, 0.3273], ["Te", "3a", 0, 0, 0.7566], ["I", "3a", 0, 0, 0.5642]], "relaxed_in": "r²SCAN+rVV10", "starting_structure": "a calculated one from the Alexandria database"}, "ground_state": {"method": "r²SCAN+rVV10", "program": "dft", "energy_above_hull_meV_per_atom": 11, "magnetic_order": "none"}, "notes_on_the_results": {"notes": ["Every transition is moved up by 0.33 eV, which without the coupling would make the least direct gap 0.77 eV, as in HSE06. The coupling narrows r²SCAN's least direct gap by 0.19 eV, to 0.25 eV, which the shift makes 0.58 eV. It narrows r²SCAN's band gap by 0.19 eV, and the same change turns the 0.77 eV in HSE06 into 0.58 eV.", "The polarisations' onsets lie close together: their spread, from where one reaches 1 per μm to where all do, is 0.02 eV.", "Up to 8 eV, the mean ε₂, smoothed by 0.1 eV, has peaks of 8.7 at 1.2 eV, 8.6 at 2.6 eV and 6.4 at 5.9 eV.", "Light of 589 nm lies above the direct gap, so the index there is the real part of a complex one, which we haven't tested and which can change fast with the wavelength. The mean index doesn't rise from 656 nm to 486, where it is 3.14 and 3.01, so it has no Abbe number.", "Sunlight (AM1.5G) offers 63.2 mA/cm² above the band gap of 0.58 eV, of which a film 500 nm thick on a mirror, with no reflection at its front, absorbs 61.7. With only the radiative loss of a perfect absorber with that gap, a film's efficiency would be 17.9%. That is as uncertain as the absorption near the edge.", "Without the coupling, by the same functional and shift, absorption would reach 1 per μm at 0.86 eV, which is 0.09 eV above its band gap of 0.77 eV; at 589 nm the absorption would be 35 per μm and the index 3.30; a film's efficiency would be 24.0%.", "Local fields would lower the index and the absorption most for light polarised perpendicular to its layers. In our tests on four layered semiconductors, that index less the one within the layers was 0.2 to 0.6 too high, so a large birefringence may be half the real one, and a small one many times too small or of the wrong sign. The shift exceeds the unshifted direct gap with the coupling, so the strength of the absorption near the edge is uncertain. The coupling could be strong enough here to have inverted the bands, which this crystal's symmetry wouldn't show. If it has, this isn't an ordinary insulator's spectrum. r²SCAN misplaces the f levels of Pa, so the transitions from or to them are unreliable."]}, "run_times": {"this_property": ["r²SCAN single point, 2 runs (4 atoms): 10 s (100 k-points) and 11 s (400 k-points) on 4 vCPUs (Intel Xeon).", "r²SCAN single point with band energies, 3 runs (4 atoms, 256 k-points): from 14 s (bands at 12 k-points) to 17 s (bands at 151 k-points) on 4 vCPUs (Intel Xeon), summing to 47 s.", "HSE06 single point with band energies (4 atoms, 196 k-points, bands at 4 k-points): 67 s on 16 vCPUs (Intel Xeon).", "HSE06 single point (4 atoms, 196 k-points): 74 s on 16 vCPUs (Intel Xeon).", "r²SCAN+SOC single point with band energies (4 atoms, 196 k-points, with a search for the band edges over many further k-points): 7 s on 16 vCPUs (Intel Xeon).", "r²SCAN+SOC ground state and band symmetries (4 atoms, 8×8×8 k-mesh): 25 s on 16 vCPUs (AMD EPYC).", "r²SCAN+SOC single point with independent-particle optics (4 atoms, 432 k-points, 27,648-point k-mesh for the optics, 64 empty bands): 21 min on 32 vCPUs (Intel Xeon).", "r²SCAN single point with independent-particle optics (4 atoms, 432 k-points, 27,648-point k-mesh for the optics, 58 bands): 81 s on 16 vCPUs (Intel Xeon).", "r²SCAN single point with independent-particle optics (4 atoms, 432 k-points, 58 bands, k·p interpolation between the k-points): 29 s on 4 vCPUs (Intel Xeon).", "Together these used 12 vCPU-hours."]}}